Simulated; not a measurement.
{"formula": "Y3Sc", "space_group": "P-6m2", "property": "Bader charges", "method": {"name": "r²SCAN, with Bader's analysis of the density", "program": "our DFT code", "known_error": "In our tests on over 100 crystals, our DFT code's and VASP's mean charges of an element differed by 0.01 e in the median, and by about 0.3 e at most, in perchlorates, where our DFT code's match a calculation with all the electrons."}, "notes": ["A Bader charge is not an oxidation state: in a salt it's usually smaller, and in an alloy it also counts how the atoms share the space.", "Our own script averages the atoms' charges, and gives any maximum of the density on a bond between two like atoms of a non-metal or metalloid to those atoms.", "Electrons between the atoms, as in an electride, count as an atom's unless the density has a maximum there.", "The remaining notes are on the crystal's structure and ground state.", "r²SCAN can give a metal moments that are too large, or that the real one lacks, and can choose the wrong order."], "caution": "Some of these results are doubtful; see the notes after them.", "values": {"mean_charges_e": {"Y": null, "Sc": null}, "mean_basin_volumes_Å3": {"Y": 31.3, "Sc": 26.2}, "electrons_outside_the_atoms_per_formula_unit": null}, "structure": {"cell": {"a": 3.564, "c": 11.467}, "sites": [["Y", "1a", 0, 0, 0], ["Y", "2h", "1/3", "2/3", 0.2598], ["Sc", "1b", 0, 0, 0.5]], "relaxed_in": "r²SCAN", "starting_structure": "a calculated one from the Alexandria database"}, "ground_state": {"method": "r²SCAN", "program": "our DFT code", "energy_above_hull_meV_per_atom": 40, "magnetic_order": "ferromagnetic", "kind_of_order_is_decided_in_this_method": false}, "notes_on_the_results": {"notes": ["The density has maxima away from the nuclei, whose 0.63 electrons per formula unit belong to no atom.", "Some are so faint that a small change of the density could remove them. Y has +0.13 e with them and about +0.01 without and Sc has +0.23 e with them and about −0.04 without, so these charges are not settled.", "The basins leave out 5% of the cell, where the density is under 0.001 electrons per bohr³ or belongs to no atom.", "The remaining notes are on the crystal's structure and ground state.", "Another structure of this formula, one built by analogy with a form of Ho₃Sc, in space group P6_3/mmc, lies 18 meV per atom below the crystal.", "The magnetic order is undecided, since the lowest states are too close to rank with confidence."]}, "run_times": {"this_property": ["Our DFT code, r²SCAN single point with Bader charges (4 atoms, 2,166 k-points, spin-polarised): 2.6 min on 4 vCPUs (Intel Xeon)."]}}